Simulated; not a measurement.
{"formula": "CsFeAlH6", "space_group": "P312", "property": "spin–orbit splittings at the band edges", "method": {"name": "r²SCAN with spin–orbit coupling", "program": "dft", "known_error": "In our tests on 11 semiconductors with no atom heavier than tellurium, r²SCAN's split-off energies were typically 5% under the measured ones (in Carrier and Wei, arXiv:cond-mat/0403409), while its gaps are usually too narrow, and its spin splittings have had only one test against measurement (Sakano et al., arXiv:1205.3005)."}, "notes": ["The bands, and so the gap, were made self-consistent with spin–orbit coupling, with no atom moved.", "Coordinates of k are in the reciprocal axes of the conventional cell.", "The remaining notes are on the crystal's structure and ground state.", "The gap in r²SCAN is typically 20 to 30% too narrow, by our tests."], "values": {"r²SCAN_gap_without_the_coupling_eV": 1.69, "r²SCAN_gap_with_the_coupling_eV": 1.65, "valence_top_at": "near k = (0.33, 0.33, 0.17)", "conduction_bottom_at": "L", "valence_spin_splitting_meV": 79, "conduction_spin_splitting_meV": 0, "conduction_spin_splitting_coefficient_α_eV_Å": "under 0.05"}, "structure": {"cell": {"a": 4.31, "c": 6.563}, "sites": [["Cs", "1a", 0, 0, 0], ["Fe", "1d", "1/3", "2/3", 0.5], ["Al", "1f", "2/3", "1/3", 0.5], ["H", "6l", 0.0392, 0.3809, 0.3516]], "relaxed_in": "r²SCAN", "starting_structure": "a calculated one from the Alexandria database"}, "ground_state": {"method": "r²SCAN", "program": "dft", "energy_above_hull_meV_per_atom": 0, "magnetic_order": "none"}, "notes_on_the_results": {"notes": ["Without the coupling, neither edge is a threefold level that lies clear of the other bands, so no split-off energy is given.", "Spins at the valence edge: the band's two branches lie 79 meV apart, with their spins along [0 0 1]. The edge is a valley away from the k-points at which time reversal makes them meet, so it has no linear coefficient. Of such points the band comes nearest to the edge at M, 138 meV lower, near which its branches part by 2αk, with α of 0.20 eV Å roughly along [0 1 0] and next to nothing across it.", "Spins at the conduction edge: the band's two branches lie within 1 meV of each other. Near L they have no splitting that is linear in k, or one with a coefficient under 0.05 eV Å. The fit gives about 0.048, which is too small to be resolved here."]}, "run_times": {"this_property": ["r²SCAN+SOC single point with band energies (9 atoms, 81 k-points, with a search for the band edges over many further k-points): 10 s on 16 vCPUs (AMD EPYC)."]}}